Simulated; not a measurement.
{"formula": "SmHCl2", "space_group": "R3m", "property": "refractive index and optical absorption", "method": {"name": "r²SCAN+rVV10 by independent particles, moved to HSE06's gap, without excitons, local fields, phonons or spin–orbit coupling", "program": "our DFT code", "known_error": "We have no test with 4f electrons held in the core, and in our tests on 54 other crystals with direct gaps over 1.2 eV, it missed the refractive index measured below the gap by 3% on average."}, "notes": ["Local fields would lower the index and the absorption most for light polarised perpendicular to its layers. In our tests on four layered semiconductors, that index less the one within the layers was 0.2 to 0.6 too high, so a large birefringence may be half the real one, and a small one many times too small or of the wrong sign. The 4f electrons of Sm are held in the core, so every transition from or to them is missing, and the real crystal can absorb light below these onsets.", "The onsets rest on HSE06's gap, which is too narrow in such halides, and leave out excitons, which lower a real edge and so take back part of that error. In our tests on five, that gap lay from 1.5 eV under the measured edge of absorption to 0.3 above it.", "Coordinates of k are in the reciprocal axes of the conventional cell.", "The remaining notes are on the crystal's structure and ground state.", "Sm is calculated as trivalent, with its 4f electrons held in the core, so their moment and levels are left out. Its PAW file is pslibrary's, regenerated with an added f projector that was set by agreement with VASP.", "Sm's empty 4f level may really lie below the conduction band, and narrow the gap.", "The gap in r²SCAN+rVV10 is usually too narrow, unless a real 4f level lies inside it."], "values": {"refractive_index_at_long_wavelengths": 1.96, "electronic_permittivity": 3.82, "refractive_index_at_589_nm": 2.0, "refractive_index_at_589_nm_by_polarisation": {"across c": 2.05, "along c": 1.9}, "birefringence_at_long_wavelengths": 0.136, "birefringence_at_589_nm": 0.153, "abbe_number": 31, "onset_of_direct_absorption_at_1_per_μm_eV": 5.32, "onset_above_band_gap_eV": 0.0, "onset_of_direct_absorption_at_10_per_μm_eV": 5.44, "direct_absorption_at_589_nm_per_μm": 0, "efficiency_of_an_ideal_solar_cell_0.5_μm_thick_by_direct_absorption_percent": 0.0}, "structure": {"cell": {"a": 3.831, "c": 19.433}, "sites": [["Sm", "3a", 0, 0, 0], ["H", "3a", 0, 0, 0.3334], ["Cl", "3a", 0, 0, 0.5757], ["Cl", "3a", 0, 0, 0.7577]], "relaxed_in": "r²SCAN+rVV10", "starting_structure": "a calculated one from the Alexandria database"}, "ground_state": {"method": "r²SCAN+rVV10", "program": "our DFT code", "energy_above_hull_meV_per_atom": 0, "magnetic_order_without_4f_moments": "none"}, "notes_on_the_results": {"notes": ["Every transition is moved up by 0.68 eV, which makes the least direct gap 5.32 eV, as in HSE06. That is also its band gap.", "The transition across r²SCAN+rVV10's least direct gap, at the zone-boundary point k = (0, 0, 1.5), is forbidden or nearly so: its Kane energy 2|p|²/m is under 0.01 eV. The first transition at that point whose mean Kane energy is 1 eV or more lies 0.05 eV higher.", "Some polarisation reaches 1 per μm at 5.32 eV, and at 5.61 eV all of them do, a spread of 0.29 eV. By axis, it is first reached at 5.32 eV across c and 5.61 eV along c.", "Up to 12 eV, the mean ε₂, smoothed by 0.1 eV, has peaks of 3.1 at 5.8 eV, 6.1 at 6.9 eV and 7.5 at 9.1 eV."]}, "run_times": {"this_property": ["Our DFT code, HSE06 single point with band energies (4 atoms, 64 k-points, bands at 1 k-point): 14 s on 16 vCPUs (Intel Xeon).", "Our DFT code, r²SCAN+rVV10 single point with independent-particle optics (4 atoms, 242 k-points, 121-point k-mesh for the optics, 35 bands, k·p interpolation between the k-points): 19 s on 4 vCPUs (Intel Xeon).", "Our DFT code, r²SCAN+rVV10 single point with independent-particle optics (4 atoms, 242 k-points, 1 k-point for the optics, 15 empty bands): 25 s on 4 vCPUs (Intel Xeon).", "Together these used 6.7 vCPU-minutes."]}}